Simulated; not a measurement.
{"formula": "MgCo4O8", "space_group": "R3m", "property": "magnetic ordering temperature, exchange couplings and magnons", "method": {"name": "r²SCAN+U (U = 2.3 eV on Co) fit to collinear orders' energies, with a classical Monte Carlo", "program": "The DFT code and UppASD 6.0.2", "known_error": "On oxides and fluorides with a U it was mostly too low, and came within a quarter of the measured ordering temperature for 7 of 9 in our first test but only 1 of 11 in a second, where it gave 0.1 to 2 times the measured one, and it was far too high for a ferromagnetic iodide."}, "notes": ["The couplings are from the energies of collinear orders, with the relaxed crystal held. 23 runs were made, in cells of up to 26 atoms. The k-meshes have 32 to 64 points.", "The magnons are from linear spin-wave theory without anisotropy.", "The Curie–Weiss temperature is much rougher than an ordering temperature, and can have the wrong sign where couplings compete.", "A coupling's neighbours are the number of such pairs that an atom of its first site has, on average.", "With a U the couplings and magnons may still be too strong. Classical spins order too low, which can hide that in the temperature.", "An element's sites are numbered as they come in the structure.", "The remaining notes are on the crystal's structure and ground state.", "In our tests on oxides, the gap in r²SCAN with a U missed measured ones by 0.5 eV on average, and was about as often too wide as too narrow.", "r²SCAN+U can choose the wrong magnetic order, or give one to a crystal that really has none."], "caution": "The crystal's structure or ground state is in some doubt; see the notes after the results.", "structure": {"cell": {"a": 5.654, "c": 14.442}, "sites": [["Mg", "3a", 0, 0, 0], ["Co", "3a", 0, 0, 0.3773], ["Co", "9b", 0.1633, 0.8367, 0.8347], ["O", "3a", 0, 0, 0.2394], ["O", "3a", 0, 0, 0.7655], ["O", "9b", 0.1514, 0.8486, 0.0953], ["O", "9b", 0.1826, 0.8174, 0.568]], "relaxed_in": "r²SCAN+U (U = 2.3 eV on Co)", "starting_structure": "a calculated one from the Materials Project"}, "values": {"neel_temperature_K": 87, "mean_field_temperature_K": 132, "curie_weiss_temperature_K": -43, "model_keeps_the_order": true, "magnon_bandwidth_meV": 80, "fastest_magnon_speed_km_per_s": 8.8, "mean_spins_with_what_they_induce_μB": {"Co1": 3.0, "Co2": 1.0}, "chief_couplings": [{"pair": "Co2–Co2", "distance_Å": 2.77, "neighbours": 2, "spins": "parallel", "J_meV": 8.0}, {"pair": "Co2–Co2", "distance_Å": 2.88, "neighbours": 2, "spins": "parallel", "J_meV": 0.8}, {"pair": "Co2–Co2", "distance_Å": 4.9, "neighbours": 4, "spins": "parallel", "J_meV": -0.44}, {"pair": "Co2–Co2", "distance_Å": 5.08, "neighbours": 4, "spins": "opposed", "J_meV": -0.18}, {"pair": "Co2–Co2", "distance_Å": 5.65, "neighbours": 4, "spins": "parallel", "J_meV": -0.2}, {"pair": "Co2–Co2", "distance_Å": 5.65, "neighbours": 2, "spins": "parallel", "J_meV": -0.18}, {"pair": "Co2–Co2", "distance_Å": 5.82, "neighbours": 2, "spins": "opposed", "J_meV": -0.15}, {"pair": "Co1–Co2", "distance_Å": 3.35, "neighbours": 6, "spins": "opposed", "J_meV": -5.5}, {"pair": "Co1–Co2", "distance_Å": 3.45, "neighbours": 3, "spins": "parallel", "J_meV": 2.9}, {"pair": "Co1–Co2", "distance_Å": 5.18, "neighbours": 3, "spins": "opposed", "J_meV": 0.08}, {"pair": "Co1–Co2", "distance_Å": 5.24, "neighbours": 3, "spins": "opposed", "J_meV": -0.7}, {"pair": "Co1–Co1", "distance_Å": 5.65, "neighbours": 6, "spins": "parallel", "J_meV": -0.18}, {"pair": "Co1–Co1", "distance_Å": 5.82, "neighbours": 6, "spins": "opposed", "J_meV": -0.12}]}, "ground_state": {"method": "r²SCAN+U", "program": "dft", "energy_above_hull_meV_per_atom": 132, "magnetic_order": "antiferromagnetic"}, "notes_on_the_results": {"notes": ["They are fitted to E = −Σ J e·e over pairs of unit vectors, so a positive J favours parallel spins. There are 16 couplings, out to 6.4 Å, which take in those of longer bonds. Of the couplings, 3 are too small to tell from none, and taken as none. The fit misses the energies by 0.05 meV per spin, where those energies span 23 meV per spin.", "All of one atom's couplings add up to: Co1 +43.4, Co2 +30.3 meV. In such a sum each counts as positive where it favours this order. In the model, parallel spins lie 18 meV per spin above this order, with the structure held.", "In the model this order is stable against every small turn, so no spiral, canting or other order lies lower.", "With the same couplings, quantum spins that all had one S would have mean-field and Curie–Weiss temperatures (S + 1)/S times as large as these classical ones. But the model's moments differ in size, and if the real spins do too, no such factor holds.", "The remaining notes are on the crystal's structure and ground state.", "Another structure of this formula, one from the Materials Project in space group C2, lies 38 meV per atom below the crystal."]}, "run_times": {"this_property": ["r²SCAN+U single point, 19 runs (spin-polarised): from 18 s (13 atoms, 4×4×4 k-mesh) to 1.9 min (26 atoms, 36 k-points) on 4 vCPUs (Intel Xeon), summing to 20 min.", "r²SCAN+U single point, 4 runs (26 atoms, spin-polarised): from 21 s to 59 s (both of those: 32 k-points) on 16 vCPUs (Intel Xeon), summing to 2.4 min.", "UppASD, classical Heisenberg Monte Carlo temperature scan with the model's ground state and spin waves (8 spins and 102 couplings per cell, supercells of some thousands of spins): 21 s on 16 vCPUs (AMD EPYC).", "Together these used 2.1 vCPU-hours."]}}